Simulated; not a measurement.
{"formula": "Sc5Rh4Al", "space_group": "P4/mmm", "property": "orbital make-up of the electronic states", "method": {"name": "r²SCAN, with Löwdin's projections of the states", "program": "our DFT code", "known_error": "In our tests on 61 crystals, our DFT code and VASP agreed within 0.05 eV on a centre and 1 point on a share nine times in ten, but another choice of orbitals often changes a share by 10 to 60% of itself, and typically moves a centre by 0.1 eV, or by 0.3 for an early metal's d and 0.7 for a metal's p."}, "notes": ["Our DFT code projects the states on free atoms' orbitals, made orthogonal by Löwdin's method, and our own script averages over energy, so counts and shares are approximate.", "A shell's centre is the mean energy of the middle 80% of its filled states, over all its element's atoms, and its marks are the means around their 10% and 90% points. Its count includes its share of the bonds, so a formally empty shell has one too.", "Energies are from the Fermi level, and states are counted down to −12 eV, or −17 for Sc 3d and Al 3p. A shell may have gaps between its marks, so its centre is a mean and needn't be a level. Weight in a distant band can pull a mark far out, and the centre too.", "Densities of states are of both spins, and are converged to about 5%, except beside narrow peaks and in dips. Those at the Fermi level are averaged over about 0.1 eV, so beside a steep edge they take in its tail.", "The rest of the states lies in shells that aren't named, such as most elements' outer s, or in no orbital, as between the atoms. Most metals' empty p shells aren't projected on, so their neighbours' counts and shares take in part of that weight.", "The d shell of Sc is wide enough to take in part of the neighbours' states, so its weight in the filled states and at the Fermi level can be too high."], "values": {"filled_shells": {"Sc 3d": {"electrons_per_atom": 1.8, "centre_eV": -2.58, "lower_mark_eV": -4.3, "upper_mark_eV": -0.7}, "Rh 4d": {"electrons_per_atom": 8.4, "centre_eV": -2.97, "lower_mark_eV": -4.1, "upper_mark_eV": -1.8}, "Al 3p": {"electrons_per_atom": 2.5, "centre_eV": -2.59, "lower_mark_eV": -5.6, "upper_mark_eV": -0.7}}, "states_at_the_fermi_level_per_eV_per_atom": 0.34, "mean_states_per_eV_per_atom_in_ranges_from_the_fermi_level": {"−1.5 to 0 eV": 0.41, "−0.3 to 0 eV": 0.27, "0 to 0.3 eV": 0.46, "0 to 1.5 eV": 0.86}, "shares_at_the_fermi_level_percent": {"Sc 3d": 44, "Rh 4d": 32, "Al 3p": 6, "the rest": 18}, "states_at_the_fermi_level_per_eV_per_atom_of_its_element": {"Sc 3d": 0.3, "Rh 4d": 0.27, "Al 3p": 0.2}}, "structure": {"cell": {"a": 3.234, "c": 16.351}, "sites": [["Sc", "1a", 0, 0, 0], ["Sc", "2g", 0, 0, 0.1952], ["Sc", "2g", 0, 0, 0.3891], ["Rh", "2h", 0.5, 0.5, 0.0978], ["Rh", "2h", 0.5, 0.5, 0.2949], ["Al", "1d", 0.5, 0.5, 0.5]], "relaxed_in": "r²SCAN", "starting_structure": "a calculated one from the Open Quantum Materials Database"}, "ground_state": {"method": "r²SCAN", "program": "our DFT code", "energy_above_hull_meV_per_atom": 12, "magnetic_order": "none"}, "notes_on_the_results": {"notes": ["Within 1.5 eV of the Fermi level the density of states, per eV and atom and averaged over about 0.1 eV, is highest (1.46) at the upper end of that range. Within 1.5 eV of the Fermi level it is lowest (0.26) at −0.15 eV."]}, "run_times": {"this_property": ["Our DFT code, r²SCAN single point with density of states (10 atoms, 363 k-points, 1,600-point k-mesh for the density of states): 17 s on 16 vCPUs (AMD EPYC)."]}}